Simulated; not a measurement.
{"formula": "WMoSe4", "space_group": "P-3m1", "property": "point defect", "of": {"defect": "Se vacancy", "site": ["Se", "2d", "1/3", "2/3", 0.4384]}, "method": {"name": "HSE06 supercell at one k-point, with the atoms held where r²SCAN+rVV10 left them after a search in PBEsol, and corrected for its size", "program": "VASP 6.6.1, with our DFT code for the band gap and the permittivities, and pydefect 0.10.1 for the correction", "known_error": "Seven anion vacancies' levels were 0.5 eV from measured ones on average."}, "caution": "Some of these results are doubtful; see the notes after them.", "structure": {"cell": {"a": 3.303, "c": 26.241}, "sites": [["W", "2d", "1/3", "2/3", 0.1252], ["Mo", "2d", "1/3", "2/3", 0.6247], ["Se", "2d", "1/3", "2/3", 0.3121], ["Se", "2d", "1/3", "2/3", 0.4384], ["Se", "2d", "1/3", "2/3", 0.8113], ["Se", "2d", "1/3", "2/3", 0.9382]], "relaxed_in": "r²SCAN+rVV10", "starting_structure": "a calculated one from the Alexandria database"}, "values": {"stable_charges": null, "transition_levels": null}, "ground_state": {"method": "r²SCAN+rVV10", "program": "our DFT code", "energy_above_hull_meV_per_atom": 1, "magnetic_order": "none"}, "notes_on_the_results": {"notes": ["Charges from +2 to −2 were calculated, in a supercell of 108 atoms whose images lie 9.9 Å apart. There, at one mean-value k-point, away from Γ, VASP relaxed eleven defect structures with PBEsol, and then, with r²SCAN+rVV10, the best at each charge that the defect held. A relaxation stops, often at its first step in the second functional, once it is predicted to gain under 4 meV more in the first or 8 meV in the second, and that gain is counted. One that runs out of steps may have up to 50 meV left. The size correction (after Kumagai and Oba) uses a static permittivity taken as 6.6 to 15.5 by axis. In our DFT code's perturbation theory with r²SCAN a polar vibration is too near zero in frequency to fix the permittivity, and that vibration is taken as real and very soft. Of three sites it is on the one that is lowest at a charge of +2, by 0.01 and 0.16 eV in PBEsol. Its other charges were started only there, and on another site its levels may differ. Of the four sites that Se has, only three were calculated.", "VASP then ran HSE06 on three of the defect's structures and on the perfect cell, with the atoms held. Those are the states that were stable in r²SCAN or might become so, and the hybrid hasn't tested any other charge. The valence-band top is the perfect cell's highest level, moved by r²SCAN's step from its k-point to the true top, and the gap of 1.4 eV is HSE06's by our DFT code. These values leave out spin–orbit coupling, which narrows the ground state's gap by 0.04 eV.", "Its levels in HSE06 aren't settled, since not every run finished soundly.", "Counting from the valence-band top, the study from r²SCAN+rVV10's energies, in the same gap, has (0/−1) at 0.89 eV.", "These further numbers aren't settled. By HSE06's own states, at 0 and −1, (0/−1) lies 0.53 eV below the conduction-band bottom.", "The remaining notes are on the crystal's structure and ground state.", "At its size, the gap in r²SCAN+rVV10 is typically 20 to 40% too narrow, by our tests, and can be under half the real one."]}, "run_times": {"this_property": ["Our DFT code, r²SCAN single point, 2 runs (12 atoms): 7 s (49 k-points) and 12 s (225 k-points) on 4 vCPUs (AMD EPYC).", "Our DFT code, r²SCAN single point with band energies, 3 runs (12 atoms): from 10 s (49 k-points, bands at 20 k-points) to 14 s (144 k-points, bands at 4 k-points) on 4 vCPUs (AMD EPYC), summing to 38 s.", "Our DFT code, HSE06 single point with band energies (12 atoms, 64 k-points, bands at 2 k-points): 73 s on 16 vCPUs (AMD EPYC).", "Our DFT code, r²SCAN DFPT Γ-point phonons, permittivity and Born charges with their ground state (12 atoms, 144 k-points, further k-points of its own for the field's response): 80 s on 16 vCPUs (AMD EPYC).", "pydefect, finite-size charge corrections, 12 runs: 2 to 3 s each on 4 vCPUs, summing to 33 s.", "Its runs, timed or not, include those on the perfect crystal, and the semilocal search for the defect's structures."]}}